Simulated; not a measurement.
{"formula": "Ga4Sb3As", "space_group": "P-43m", "property": "point defect", "of": {"defect": "As vacancy"}, "method": {"name": "r²SCAN+rVV10 supercell at one k-point, searched from several starting structures in PBEsol, corrected for its size, and set against HSE06's band edges", "program": "VASP 6.6.1, with our DFT code for the band edges and the permittivity, and pydefect 0.10.1 for the correction", "known_error": "Seven anion vacancies' levels were 0.6 eV from measured ones on average; formation energies were 0.5 eV off for Schottky and Frenkel pairs, nearly all in halides, and a like calculation of neutral oxygen vacancies was 0.8 eV off."}, "notes": ["Charges from +3 to −3 were calculated, in a supercell of 48 atoms whose images lie 10.4 Å apart. There, at one mean-value k-point, away from Γ, VASP relaxed 19 defect structures with PBEsol, and then, with r²SCAN+rVV10, the best at each charge that the defect held. A relaxation stops, often at its first step in the second functional, once it is predicted to gain under 4 meV more in the first or 8 meV in the second, and that gain is counted. One that runs out of steps may have up to 50 meV left. The size correction (after Kumagai and Oba) uses a static permittivity of 14.5, from our DFT code's perturbation theory with r²SCAN. That functional gives this crystal a direct gap of only 0.37 eV, so the permittivity is a rough one, from a coarse k-mesh that avoids the points of high symmetry.", "The remaining notes are on the crystal's structure and ground state.", "With spin–orbit coupling a gap in r²SCAN+rVV10 is usually too narrow, so it needn't be nearer the real one than the gap without."], "caution": "The crystal's structure or ground state is in some doubt; see the notes after the results.", "structure": {"cell": {"a": 5.993}, "sites": [["Ga", "4e", 0.241, 0.241, 0.241], ["Sb", "3c", 0, 0.5, 0.5], ["As", "1a", 0, 0, 0]], "relaxed_in": "r²SCAN+rVV10", "starting_structure": "an ordered model of a disordered alloy, made by putting other elements into a structure from the Materials Project or the Crystallography Open Database and relaxing it with the learned potential PET-OMat"}, "values": {"host_band_gap_eV": 0.47, "stable_charges": [1, -1], "further_charges_may_be_stable": true, "transition_levels": [{"charges": "+1/-1", "above_valence_band_eV": 0.21, "below_conduction_band_eV": 0.26}], "formation_energy_with_fermi_level_at_valence_band_top_eV": {"+3": 3.29, "+2": 3.2, "+1": 2.69, "0": 2.98, "-1": 3.1, "-2": 3.84, "-3": 4.45}, "formation_energy_with_fermi_level_in_mid_gap_eV": 2.87, "growth_for_these_energies": {"favours_the_defect": "most", "chemical_potentials_from_elements_at_0_K_eV": {"As": -0.88}, "in_equilibrium_with": ["the phases into which the crystal would decompose, in its place", "elemental Ga", "solid GaSb from the Materials Project"]}, "opposite_growth": {"chemical_potentials_from_elements_at_0_K_eV": {"As": -0.47}, "in_equilibrium_with": ["the phases into which the crystal would decompose, in its place", "elemental Sb", "solid GaAs from the Materials Project"], "adds_to_formation_energy_eV": 0.41}, "capture_of_a_carrier": {"charge_before": 0, "captures": "hole", "zero_phonon_line_eV": 0.29, "relaxation_energy_eV": 0.46, "mean_phonon_energy_meV": 8, "huang_rhys_factor": 56.6, "classical_barrier_to_nonradiative_capture_eV": 0.02, "emission_peak_if_radiative_eV": null, "emission_width_at_300_K_eV": null}}, "ground_state": {"method": "r²SCAN+rVV10", "program": "our DFT code", "energy_above_hull_meV_per_atom": 24, "magnetic_order": "none"}, "notes_on_the_results": {"notes": ["Aligned by the mean electrostatic potential, HSE06's valence-band top lies 0.14 eV below r²SCAN+rVV10's, and its conduction-band bottom 0.23 eV above r²SCAN+rVV10's, whose gap is 0.10 eV with the supercell's settings. Spin–orbit coupling is left out, and may narrow that gap by up to a few tenths of an eV. Unless it is said below, a deep level stays put while those edges move, so its depth changes by that edge's shift.", "The level (+1/−1) takes more than one electron at once, but there the charge 0 lies 0.08 eV higher, so near that a negative U isn't shown.", "At a charge of +1, its 4 nearest Ga (at first 2.50 Å away) move by up to 0.7 Å outwards and 0.5 Å inwards. At a charge of −1, its 4 nearest Ga (at first 2.50 Å away) move about 0.4 Å inwards.", "At a charge of −3 it or the atoms near it can rearrange, but the best such structure that was found misses being stable by 0.41 eV where it comes nearest: its 4 nearest Ga (at first 2.50 Å away) move about 0.6 Å inwards.", "These energies put the crystal 24 meV per atom above its competing phases of other formulas, which is within the functional's error, so it is taken as level with them, which narrows the chemical potentials' range or fixes them.", "At a charge of 0 the defect can capture a hole from the valence-band top, which frees 0.29 eV. The atoms then move, by 9.5 amu^½ Å in mass-weighted distance, and give 0.46 eV to phonons, which is more than that, so it gives off no light. By the forces that set off that motion, the phonons' mean energy is 8 meV, and so the Huang–Rhys factor is 57. The two states' parabolas cross 0.02 eV up, which is the classical barrier to capture without light. Any error in HSE06's gap passes into these energies. This capture is at the level (+1/0), 0.29 eV above the valence-band top and 0.18 eV below the conduction-band bottom. That isn't among the levels above, since the state at a charge of 0 misses being stable by 0.08 eV where it comes nearest. In that state, with one unpaired electron and 38% of the atoms' spin on two Ga, its 4 nearest Ga (at first 2.50 Å away) move by up to 0.6 Å outwards and 0.7 Å inwards. Stiff modes rule the phonons' mean energy, so the Huang–Rhys factor is a lower bound. In our tests in GaN, this method's emission peaks were 0.15 to 0.9 eV too low.", "The remaining notes are on the crystal's structure and ground state.", "In r²SCAN+rVV10, a gap as narrow as this crystal's is often half the real one, or less."]}, "run_times": {"this_property": ["Our DFT code, r²SCAN single point, 2 runs (8 atoms): 6 s (54 k-points) and 9 s (256 k-points) on 4 vCPUs (AMD EPYC).", "Our DFT code, r²SCAN single point with band energies, 4 runs (8 atoms): from 7 s (108 k-points, bands at 3 k-points) to 15 s (108 k-points, bands at 51 k-points) on 4 vCPUs (AMD EPYC), summing to 39 s.", "Our DFT code, HSE06 single point with band energies, 2 runs (8 atoms, 5×5×5 k-mesh): 58 s (bands at 3 k-points) and 59 s (bands at 1 k-point) on 16 vCPUs (AMD EPYC).", "Our DFT code, r²SCAN DFPT permittivity and Born charges with their ground state (8 atoms, 54 k-points): 1.9 min on 4 vCPUs (AMD EPYC).", "Our DFT code, r²SCAN DFPT Γ-point phonons with their ground state (8 atoms, 54 k-points): 10 min on 4 vCPUs (AMD EPYC).", "pydefect, finite-size charge corrections, 24 runs: 2 to 3 s each on 4 vCPUs, summing to 50 s.", "Its runs, timed or not, include those on the perfect crystal, and any on an element, but not those behind its hull of competing phases."]}}